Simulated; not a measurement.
{"formula": "BaRh2Si2", "space_group": "P2_1/c", "property": "vacancy", "of": {"defect": "Ba vacancy", "charge": 0}, "method": {"name": "r²SCAN supercell, relaxed in a fixed cell", "program": "dft", "known_error": "In 25 pure metals the vacancy's energy was 0.3 eV from the measured one on average and up to 1.1 eV off; no alloy or metallic compound was checked, and of magnetic compounds only two oxides, whose O vacancies were 0.3 and 0.9 eV too high."}, "notes": ["It is in a supercell of 60 atoms that repeats every 10.2 Å.", "In the compound the chemical potential of Ba is at most its element's, and wherever it is lower, the vacancy costs less by as much."], "caution": "The crystal's structure or ground state is in some doubt; see the notes after the results.", "values": {"formation_energy_with_its_atom_put_in_its_element_eV": 3.55, "the_same_with_no_atom_moved_eV": 3.75, "element_as": "bcc Ba (space group Im-3m)", "change_of_net_moment_muB": 0.0}, "structure": {"cell": {"a": 7.927, "b": 6.72, "c": 7.679, "beta": 91.36}, "sites": [["Ba", "4e", 0.2358, 0.1152, 0.4953], ["Rh", "4e", 0.1391, 0.668, 0.6717], ["Rh", "4e", 0.3785, 0.6032, 0.386], ["Si", "4e", 0.0749, 0.5781, 0.3731], ["Si", "4e", 0.4358, 0.6507, 0.6847]], "relaxed_in": "r²SCAN", "starting_structure": "a calculated one from the Materials Project"}, "ground_state": {"method": "r²SCAN", "program": "dft", "energy_above_hull_meV_per_atom": 0, "magnetic_order": "none"}, "notes_on_the_results": {"notes": ["Relaxing moves the nearest atoms: 7 Rh by 0.01 Å inwards on average; 8 Si by between 0.13 Å inwards and 0.02 Å outwards.", "A learned potential (PET-OMat) gave DFT its first guess, and found no other low minimum by pushing the atoms around this vacancy.", "The remaining notes are on the crystal's structure and ground state.", "Learned potentials relaxed some other structures of this formula and put them higher, and DFT didn't calculate them, so one may still be lower."]}, "run_times": {"this_property": ["The learned potential PET-OMat, relaxations of a supercell with a vacancy (59 atoms, 1 defect position): 26 s on 16 vCPUs (AMD EPYC).", "r²SCAN relaxation in a fixed cell, 2 runs (18 k-points, 4 steps): 36 s (59 atoms) and 51 s (60 atoms) on 16 vCPUs (AMD EPYC).", "r²SCAN single point, 5 runs: from 30 s (59 atoms, 18 k-points) to 4.0 min (59 atoms, 144 k-points) on 16 vCPUs (AMD EPYC), summing to 7.9 min.", "r²SCAN single point (20 atoms, 54 k-points): 23 s on 4 vCPUs (AMD EPYC).", "Together these used 2.6 vCPU-hours.", "Its runs, timed or not, include those on the perfect crystal, but not any shared ones behind its element's energy."]}}